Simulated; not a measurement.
{"formula": "HfRu", "space_group": "Pm-3m", "property": "shifts of the vibrations at Γ with pressure", "method": {"name": "harmonic modes at Γ, from force constants by perturbation theory in r²SCAN, in cells with 2% less and more volume, with the shape and atoms relaxed", "program": "The DFT code, with our own scripts for the modes and their slopes", "known_error": "In our only test on a metal, Sb, the slope was nearly twice the measured one, while in 14 insulators without moments, half of 62 measured slopes, all under 10 cm⁻¹ per GPa, were met within 0.4."}, "notes": ["A Grüneisen parameter is −d ln ν/d ln V, and a slope is that times the frequency over the bulk modulus, both at zero pressure and 0 K.", "In our tests, two codes' Grüneisen parameters differed by up to 0.15 for lines above 170 cm⁻¹, and mostly by up to 0.4 for those from 90 to 150, and none under 90 was compared. For a line near 90 cm⁻¹ that pressure softens fast, they were −5.9 and −4.4.", "The k-points can move a metal's low modes far: in our tests a denser mesh raised one by half in one metal, and made a large imaginary one real in another.", "The values leave out spin–orbit coupling."], "caution": "Some of these results are doubtful; see the notes after them.", "values": {"highest_mode_slope_cm-1_per_GPa": 1.8, "highest_mode_gruneisen_parameter": 2.2, "least_gruneisen_parameter_of_modes_from_50_cm-1": 2.2, "modes": [{"frequency_cm-1": 169, "symmetry": "T1u", "allowed_in": "infrared", "gruneisen_parameter": 2.2, "slope_cm-1_per_GPa": 1.8, "kinetic_energy_and_motion": "Ru 64%, Hf 36%"}], "bulk_modulus_GPa": 210}, "structure": {"cell": {"a": 3.231}, "sites": [["Hf", "1a", 0, 0, 0], ["Ru", "1b", 0.5, 0.5, 0.5]], "relaxed_in": "r²SCAN", "starting_structure": "a measured one from the Crystallography Open Database"}, "ground_state": {"method": "r²SCAN", "program": "dft", "energy_above_hull_meV_per_atom": 0, "magnetic_order": "none"}, "notes_on_the_results": {"notes": ["If it's really a metal, free electrons largely hide the infrared lines.", "A separate calculation of its harmonic spectrum, by frozen waves, found no imaginary mode at its own wavevectors."]}, "run_times": {"this_property": ["r²SCAN relaxation in a fixed cell, 3 runs (2 atoms, 6,912 k-points, 1 step): 7 to 8 s each on 4 vCPUs (AMD EPYC), summing to 23 s.", "r²SCAN DFPT Γ-point phonons with their ground state, 3 runs (2 atoms, 6,912 k-points): 20 to 46 s each on 16 vCPUs (AMD EPYC), summing to 1.7 min.", "Together these used 29 vCPU-minutes."]}}